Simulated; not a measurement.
{"formula": "Pb5SeS4", "space_group": "I4/mmm", "property": "refractive index and optical absorption", "method": {"name": "r²SCAN+rVV10 by independent particles, moved to HSE06's gap, without excitons, local fields, phonons or spin–orbit coupling", "program": "dft", "known_error": "In our test on PbTe, whose gap spin–orbit coupling nearly closes, this method falsely made it a solar cell of 28% efficiency."}, "notes": ["If p, d or f levels of Pb form a band edge, spin–orbit coupling mixes them, which can brighten a weak or forbidden transition, though not one that parity forbids.", "The onsets share the error of HSE06's gap. In our tests on 56 compounds of Tl, Pb or Bi, HSE06 without spin–orbit coupling missed the measured gap by 0.5 eV on average, and was usually too wide.", "Coordinates of k are in the reciprocal axes of the conventional cell.", "The remaining notes are on the crystal's structure and ground state.", "The ground state's two gaps alone don't show whether spin–orbit coupling has inverted the bands.", "Without spin–orbit coupling, the gap in r²SCAN+rVV10 of a compound of Pb, Bi or Po can be far wider than the real one, as it is in PbTe and Bi₂Te₃.", "With spin–orbit coupling a gap in r²SCAN+rVV10 is usually too narrow, unless the bands are inverted, so it needn't be nearer the real one than the gap without."], "caution": "Some of these results are doubtful; see the notes after them.", "values": {"refractive_index_at_long_wavelengths": 3.8, "electronic_permittivity": 14.4, "refractive_index_at_589_nm": 4.68, "refractive_index_at_589_nm_by_polarisation": {"across c": 4.68, "along c": 4.67}, "birefringence_at_long_wavelengths": 0.021, "birefringence_at_589_nm": 0.013, "abbe_number": null, "onset_of_direct_absorption_at_1_per_μm_eV": 0.94, "onset_above_band_gap_eV": 0.21, "onset_of_direct_absorption_at_10_per_μm_eV": 1.92, "direct_absorption_at_589_nm_per_μm": 14, "efficiency_of_an_ideal_solar_cell_0.5_μm_thick_by_direct_absorption_percent": 21.2}, "structure": {"cell": {"a": 4.232, "c": 29.909}, "sites": [["Pb", "2a", 0, 0, 0], ["Pb", "4e", 0, 0, 0.2], ["Pb", "4e", 0, 0, 0.3978], ["Se", "2b", 0, 0, 0.5], ["S", "4e", 0, 0, 0.1007], ["S", "4e", 0, 0, 0.2993]], "relaxed_in": "r²SCAN+rVV10", "starting_structure": "a calculated one from the Alexandria database"}, "ground_state": {"method": "r²SCAN+rVV10", "program": "dft", "energy_above_hull_meV_per_atom": 6, "magnetic_order": "none"}, "notes_on_the_results": {"notes": ["Spin–orbit coupling takes much of HSE06's gap, so this spectrum, which lacks it, may be far from the real one.", "Every transition is moved up by 0.20 eV, which makes the least direct gap 0.73 eV, as in HSE06. That is also its band gap.", "The transition across r²SCAN+rVV10's least direct gap, at the zone-boundary point k = (0.5, 0, 0.5), is weak: its Kane energy 2|p|²/m is 0.73 eV, as a mean over polarisations (0.75 across c and 0.67 along c). The first transition at that point whose mean Kane energy is 1 eV or more lies 0.91 eV higher.", "The polarisations' onsets lie close together: their spread, from where one reaches 1 per μm to where all do, is 0.05 eV.", "Up to 8 eV, the mean ε₂, smoothed by 0.1 eV, has peaks of 33 at 3.4 eV and 3.8 at 7.8 eV.", "Light of 589 nm lies above the direct gap, so the index there is the real part of a complex one, which we haven't tested and which can change fast with the wavelength. The mean index rises by 0.4024 from 656 to 486 nm, for an Abbe number of 9.2, which doesn't count, since the crystal absorbs at or near those wavelengths.", "Sunlight (AM1.5G) offers 58.7 mA/cm² above the band gap of 0.73 eV, of which a film 500 nm thick on a mirror, with no reflection at its front, absorbs 51.0. With only the radiative loss of a perfect absorber with that gap, a film's efficiency would be 21.2%.", "Spin–orbit coupling, which is left out, narrows the least direct gap by 0.50 eV, and may move the onsets by as much. A solar cell's efficiency could be far from this one.", "Spin–orbit coupling may invert these bands, which would make this spectrum's edge false."]}, "run_times": {"this_property": ["HSE06 single point with band energies (10 atoms, 81 k-points, bands at 1 k-point): 31 s on 16 vCPUs (Intel Xeon).", "r²SCAN+rVV10 single point with independent-particle optics (10 atoms, 144 k-points, 104 bands, k·p interpolation between the k-points): 2.5 min on 4 vCPUs (Intel Xeon).", "r²SCAN+rVV10 single point with independent-particle optics (10 atoms, 144 k-points, 1 k-point for the optics, 16 empty bands): 71 s on 4 vCPUs (Intel Xeon).", "Together these used 23 vCPU-minutes."]}}